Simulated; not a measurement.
{"step": "Ti(CH3)Cl3* → Ti(CH2)Cl3* + H*", "covered_by": "H*, 24 in the cell, or 17.1 a nm²", "face": "Al₃Ti(110)", "about": "Part of a network of reactions for the thermal atomic layer deposition of Al3Ti on itself. The slab was cut from the crystal at rev-vdW-DF2's lattice (a = 3.833, c = 8.610 Å), and is 8.1 Å thick, with its lowest 57% of atoms held and Al outermost. In rev-vdW-DF2 it had the lowest surface energy of 23 endings of 9 low-index faces that aren't polar, each in its smallest cell, at chemical potentials midway between those of the film's equilibria with its two neighbouring solids. In rev-vdW-DF2's tests of this slab with Cl, CO and an adatom, a finer k-mesh than the energies' moved an energy of adsorption by up to 0.03 eV (1.9%), a wider cell (where the site was the same) by 0.007 eV (0.5%), and more held layers by 0.07 eV (4.5%), where the percentages are of those energies' mean size.", "method": "Plane-wave PAW DFT in our DFT code. rev-vdW-DF2 made the structures and vibrations, from starts that learned potentials proposed, and r²SCAN+rVV10, optB88-vdW and RPBE are single points on those structures. optB88-vdW is close kin to rev-vdW-DF2, so their agreement shows little. RPBE has no dispersion, so it binds large fragments too weakly, to the slab and to each other. A star marks what is adsorbed. Energies are electronic, with no zero-point energy unless they say so. PET-MAD ran with D3 dispersion. The slab is Al66Ti18, with its lowest 48 atoms held, in a cell of 1.40 nm² by 27.5 Å, with a dipole correction. Its k-mesh is 2×2 shifted for structures and 3×3 shifted for energies, which are extrapolated from a Gaussian smearing of 0.2 eV. Each energy had a search for lower electronic states. rev-vdW-DF2's also tested for a magnet, and the other methods have spin only where it found one. In a bond or a structure the slab's atoms are marked (s) and the layer's (l), and z is from the slab's highest atom under the layer alone. Atoms count as bonded within 1.22 times the sum of their covalent radii plus 0.1 Å, and hollows of different stacking aren't told apart. Wavenumbers are with the slab held still, so by the reduced mass the stretch of a bond to one of its atoms is too low, by up to about half where that atom is much the lighter. The layer is held still too, so the stretch of a heavy atom's bond to one of its light atoms can be several times too low. The layer's copies are spectators, and whatever the equation names is added to them. Every structure has that same count, which stay whole on the slab but are arranged anew, and its energy is taken against the layer alone, as its own search arranged it, which needn't be the lowest way. What is added can squeeze the spectators into the rest of a small cell, which can cost more than on a wide face at this coverage. Only a metal atom that is added, bare or in a complex, may bond to spectators, and not if one of its ligands is their like. Any other bond to one counts as another species, and so as another step. Whether such a layer would form, or last at a process's temperature, isn't tested here. Each reactant and product is at its lowest found, in a cell of its own with the whole layer. But Ti(CH3)Cl3* was sought by landing the free molecule, so a lower form may lie behind a barrier. A path may pass through such a form, and the values still count from the given one.", "the_layer_alone_in_rev-vdW-DF2": {"copies_by_their_bonds": {"H to 2 Al": 11, "H to 1 Al and 1 Ti": 8, "H to 2 Al and 1 Ti": 5}}, "search": "The learned potential PET-MAD began 18 scans and 40 guesses with the bonds half made, tried tops in 128 further arrangements of the spectators, and refined the lowest. A further search put DFT's top on the clean face among the spectators. DFT tried only the lowest few paths, and a lower one may exist. Moves between sites, of the spectators too, are taken to be faster than the step.", "known_errors": ["Against 15 barriers of small molecules on Ru, Rh, Ir and NiAl, derived from measurements (three are those of functionals that match molecular beams, one of them RPBE), the mean absolute error was 0.41 eV (46% of the mean size) in rev-vdW-DF2, 0.50 (55%) in r²SCAN+rVV10, 0.35 (39%) in optB88-vdW and 0.16 (18%) in RPBE. On average rev-vdW-DF2 put the 7 from the gas 0.56 eV (77%) too low, the 5 splittings on the surface 0.29 eV (31%) too low and the 3 recombinations 0.28 eV (22%) too high. In rev-vdW-DF2, 29 differences between them of over 0.2 eV (0.87 on average) were 58% off, and 86% had the right sign. So rev-vdW-DF2 missed our pass mark (0.2 eV and 25%, with differences under 50% off and 85% right in sign). RPBE met it. Trends between faces are barely tested. No measured case had a halogen, a precursor or a large ligand, or was on Mo or a silicide.", "In all 26 whole reactions that were checked against tabulated enthalpies (of metal halides, carbonyls and RuO₄), all four methods put the way from the gaseous precursor to the film too far uphill, by a mean 1.6 to 1.9 eV a molecule (47% to 57% of the mean size). Their spread doesn't show this error, and how it's shared among the steps is unknown.", "That check is of clean faces. Among spectators only two values were checked, water's binding among O on Ru and CO's barrier to burning among O on Rh (with 0.44 of a layer, against the measured 0.5), and the mean absolute error was 0.18 eV (20% of the mean size) in rev-vdW-DF2, 0.33 (37%) in r²SCAN+rVV10, 0.18 (21%) in optB88-vdW and 0.27 (30%) in RPBE. These are too few for a pass.", "A lower arrangement may exist. A fragment that is no step's reactant has seldom had such a start.", "Of 161 random states and tops on covered faces, a search twice as long from another seed found one lower by over 0.1 eV for 29 (18%), by 1.12 eV at most, and only a higher one for 25. It found one for 1 of the 2 that had none.", "In 14 random cases with no spin in the narrower cells, VASP's r²SCAN+rVV10 gave the saddles' heights over their two ends within 0.008 eV of this program's on average (1.0% of their mean size), and 0.04 eV at worst."], "outcome": "The top is a saddle that was converged on DFT's forces, with a negative curvature along its mode. DFT relaxations from its two sides gave the structures before and after it. Those could stop at 0.05 eV/Å, so either may be a shelf and no true minimum.", "top_above_the_reactants_eV": {"covered": {"rev-vdW-DF2": 1.17, "r²SCAN+rVV10": 1.24, "optB88-vdW": 1.24}, "clean": {"rev-vdW-DF2": 1.31, "r²SCAN+rVV10": 1.34, "optB88-vdW": 1.31, "RPBE": 1.33}}, "top_above_the_free_molecule_eV": {"covered": {"rev-vdW-DF2": 0.17, "r²SCAN+rVV10": 0.15, "optB88-vdW": 0.08, "RPBE": 1.44, "range": "1.36 eV, 296% of their mean size (0.09 eV without RPBE)", "signs": "agree"}, "clean": {"rev-vdW-DF2": -0.94, "r²SCAN+rVV10": -1.0, "optB88-vdW": -0.94, "RPBE": 0.41}}, "rates": {"about": "By transition-state theory, at kT/h over the highest in free energy of the top and the two sides, with no tunnelling, diffusion or count of equivalent paths. Where two fragments meet, a constant is per site, and is to be multiplied by both coverages. The adsorbate's atoms vibrate harmonically on a rigid slab, with imaginary modes and those under 50 cm⁻¹ raised to that, which understates the entropy of what is loosely bound. They leave out the layer's own vibrations and the entropy of its arrangements. The products apart have no energy here, so no rise to them is counted.", "°C": [200, 300, 400], "forward": {"rev-vdW-DF2_zero_point_change_to_the_top_eV": -0.16, "rev-vdW-DF2_prefactor_over_the_top_at_300_°C_per_s": "1.2e+12", "log10_rate_constant_per_s": {"rev-vdW-DF2": [1.3, 3.2, 4.6], "r²SCAN+rVV10": [0.6, 2.6, 4.0], "optB88-vdW": [0.5, 2.6, 4.0], "RPBE": [-2.6, 0.0, 1.8], "range": [3.9, 3.2, 2.8], "range_without_RPBE": [0.8, 0.6, 0.6]}}, "from_the_gas": {"about": "Of an ideal gas that is trapped at every collision, and then either leaves or takes this step, on 15 sites a nm². It assumes a free way to where the path begins, which may be a ready hole in the layer, so the real chance may be orders of magnitude lower.", "collisions_per_site_and_s_at_10_Pa": [6200.0, 5600.0, 5200.0], "log10_chance_per_collision_if_the_way_in_is_free": {"rev-vdW-DF2": [-5.8, -5.5, -5.3], "r²SCAN+rVV10": [-5.6, -5.4, -5.2], "optB88-vdW": [-4.9, -4.8, -4.7], "RPBE": [-19.3, -16.7, -14.8], "range": [14.4, 11.9, 10.1], "range_without_RPBE": [0.9, 0.7, 0.6]}}}, "in_rev-vdW-DF2": {"apart": {"Ti(CH3)Cl3*": "Cl to 1 Al; Ti to a spectator's H", "H*": "H to 2 Al"}, "along_the_path": {"before": {"eV_against_the_top_on_the_structures_mesh": -1.02, "parting_C2–H5_Å": 1.1, "bonded": "Cl to 1 Al; Ti to a spectator's H"}, "top": {"eV_against_the_top_on_the_structures_mesh": 0.0, "parting_C2–H5_Å": 1.51, "bonded": "Ti to 2 Al; C to 1 Al; H to 2 Al; Cl to 1 Al; Ti to a spectator's H"}, "after": {"eV_against_the_top_on_the_structures_mesh": -0.51, "parting_C2–H5_Å": 2.43, "bonded": "Ti to 2 Al; C to 1 Al; H to 2 Al; Cl to 1 Al; Ti to a spectator's H"}}, "at_the_top": {"bonds_to_the_slab_Å": {"Ti1–Al(s)": [3.02, 3.2], "C2–Al(s)": [2.16], "H5–Al(s)": [1.87, 1.87], "Cl7–Al(s)": [2.38]}, "own_bonds_Å": {"Ti1–C2": 2.02, "C2–H3": 1.1, "C2–H4": 1.11, "Ti1–Cl6": 2.25, "Ti1–Cl7": 2.43, "Ti1–Cl8": 2.24}, "bader_charge_e": -1.4, "bader_charges_e": {"Ti1": 1.77, "C2": -0.86, "H3": 0.06, "H4": 0.06, "H5": -0.55, "Cl6": -0.58, "Cl7": -0.74, "Cl8": -0.56}, "work_function_eV": {"the_layer_alone": 4.11, "with_it": 4.87}, "wavenumbers_cm-1": "1095i 32 51 60 68 91 108 152 160 205 220 270 351 373 410 448 499 567 852 964 1185 1246 2912 3023", "to_the_nearest_spectators_Å": ["Ti1–H(l) 1.92", "H3–H(l) 2.52", "H3–H(l) 2.65"], "structure_Å": "Ti1 0.00 0.00 2.75; C2 1.58 -1.07 2.09; H3 1.57 -2.16 2.21; H4 2.28 -0.59 2.80; H5 2.70 -1.01 1.08; Cl6 0.85 2.07 2.99; Cl7 -2.11 -1.08 2.20; Cl8 -0.26 -0.65 4.88; Al(s) 1.25 -0.46 0.05; Al(s) -1.68 -0.19 0.03; Al(s) 3.90 -0.27 -0.15; H(l) -0.36 0.57 0.95; H(l) 0.37 -3.15 0.23; H(l) 2.36 -4.40 1.03"}}, "notes": ["Ti(CH3)Cl3* is bound differently on the clean face (Ti to 4 Al and 1 Ti; C to 1 Al; Cl to 1 Al (×3)), so the two faces' values are of unlike states."], "doubts": ["The barrier to getting through the layer from the gas has no estimate here, and may be what limits this step."], "run_times": ["a search for a fragment's layers with the learned potential PET-MAD (117 atoms): 3,284 s on 16 vCPUs (AMD EPYC).", "anneals by molecular dynamics, and relaxations with a learned potential, and not DFT (108 atoms): 107 s on one shared H100.", "relaxations with a learned potential, and not DFT (108 atoms): 2 s on one shared H100.", "rev-vdW-DF2 relaxation of a slab in our DFT code, 5 runs (108 atoms): 65 to 90 s each on 16 vCPUs (AMD EPYC, Intel Xeon).", "rev-vdW-DF2 single point on a slab in our DFT code, with a search for lower electronic states, 4 runs (108 to 116 atoms): 59 to 532 s each on 16 vCPUs (AMD EPYC, Intel Xeon).", "a search for a fragment's poses with the learned potential PET-MAD (92 atoms): 869 s on 16 vCPUs (Intel Xeon).", "a search for a step's saddles with the learned potential PET-MAD, 3 runs (92 to 116 atoms): 917 to 3,516 s each on 16 vCPUs (AMD EPYC, Intel Xeon).", "a search for a fragment's poses among spectators with the learned potential PET-MAD (116 atoms): 1,170 s on 16 vCPUs (Intel Xeon).", "rev-vdW-DF2 search for a saddle and its ends in our DFT code, with the learned potential PET-MAD choosing the steps, 3 runs (116 atoms): 803 to 1,516 s each on 16 vCPUs (AMD EPYC, Intel Xeon).", "r²SCAN+rVV10 single point on a slab in our DFT code, with a search for lower electronic states, 2 runs (108 to 116 atoms): 124 to 252 s each on 16 vCPUs (AMD EPYC, Intel Xeon).", "optB88-vdW single point on a slab in our DFT code, with a search for lower electronic states, 2 runs (108 to 116 atoms): 44 to 76 s each on 16 vCPUs (AMD EPYC, Intel Xeon).", "RPBE single point on a slab in our DFT code, with a search for lower electronic states, 2 runs (108 to 116 atoms): 29 to 84 s each on 16 vCPUs (AMD EPYC, Intel Xeon).", "rev-vdW-DF2 force constants of an adsorbate by finite differences in our DFT code, 2 runs (116 atoms): 942 to 1,108 s each on 16 vCPUs (Intel Xeon)."]}